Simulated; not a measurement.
{"formula": "C12H11ClO", "space_group": "Cc", "property": "band gap under pressure", "method": {"name": "r²SCAN+rVV10, from cells of slightly less and more volume with the shape and atoms relaxed, at 0 K", "program": "dft", "known_error": "In our tests of r²SCAN on nine mostly stiff crystals without moments, the gap's dE/d ln V was on average 1.0 eV from the measured one and its dE/dP 7 meV per GPa, though a soft crystal's error per GPa can be many times that."}, "notes": ["Its molecules, chains or layers are only weakly bound to one another, so the modulus, and any slope per GPa, is rough.", "The remaining notes are on the crystal's structure and ground state.", "In a crystal of molecules, the gap in r²SCAN+rVV10 was typically 35 to 45% narrower than by G₀W₀ in our tests."], "values": {"gap_slope_with_pressure_meV_per_GPa": -194, "gap_slope_with_log_volume_eV": 2.43, "least_direct_gap_slope_with_log_volume_eV": 2.43, "hydrostatic_bulk_modulus_GPa": 12.5}, "structure": {"cell": {"a": 8.35, "b": 19.537, "c": 6.789, "beta": 123.1}, "sites": [["C", "4a", 0, 0.0045, 0], ["C", "4a", 0.0013, 0.0751, 0.0009], ["C", "4a", 0.0541, 0.1136, 0.5341], ["C", "4a", 0.1495, 0.1784, 0.6001], ["C", "4a", 0.1589, 0.0465, 0.5987], ["C", "4a", 0.1527, 0.4944, 0.2827], ["C", "4a", 0.1584, 0.4234, 0.286], ["C", "4a", 0.205, 0.3451, 0.8142], ["C", "4a", 0.3241, 0.4697, 0.8892], ["C", "4a", 0.331, 0.3871, 0.3935], ["C", "4a", 0.3313, 0.3106, 0.3939], ["C", "4a", 0.3602, 0.3967, 0.9113], ["H", "4a", 0.0178, 0.4784, 0.701], ["H", "4a", 0.0564, 0.2242, 0.5338], ["H", "4a", 0.0272, 0.3939, 0.2078], ["H", "4a", 0.104, 0.3531, 0.6251], ["H", "4a", 0.1234, 0.3513, 0.8959], ["H", "4a", 0.2431, 0.0417, 0.5198], ["H", "4a", 0.1855, 0.2909, 0.2933], ["H", "4a", 0.2611, 0.0414, 0.7889], ["H", "4a", 0.2591, 0.293, 0.8429], ["H", "4a", 0.4091, 0.2903, 0.3191], ["H", "4a", 0.4018, 0.2901, 0.5725], ["O", "4a", 0.3245, 0.1852, 0.7237], ["Cl", "4a", 0.2198, 0.118, 0.1399]], "relaxed_in": "r²SCAN+rVV10", "starting_structure": "a measured one from the Crystallography Open Database"}, "ground_state": {"method": "r²SCAN+rVV10", "program": "dft", "energy_above_hull_meV_per_atom": 169, "band_gap_eV": 2.24, "magnetic_order": "none"}, "notes_on_the_results": {"notes": ["With 2% less and more volume (steps of 0.02 in ln V), and the shape and atoms relaxed, the pressure changes by +0.27 and −0.23 GPa, which is a bulk modulus of 12.5 GPa. Each 1% of volume changes a by 0.35%, b by 0.23% and c by 0.50%, and the angles too.", "The r²SCAN+rVV10 gap changes by −50 meV when squeezed and by +48 meV when stretched, so dE/d ln V is 2.43 eV and dE/dP is −194.0 meV per GPa.", "The gap stays direct, so the least direct gap has nearly the same slope.", "The remaining notes are on the crystal's structure and ground state.", "Its volume ends 8% smaller than in the measured structure from which it began. The calculation leaves out thermal and zero-point expansion."]}, "run_times": {"this_property": ["r²SCAN+rVV10 relaxation in a fixed cell, 9 runs (50 atoms, 96 k-points): from 20 s (2 steps) to 2.9 min (9 steps) on 16 vCPUs, summing to 8.3 min.", "r²SCAN+rVV10 single point with band energies, 3 runs (50 atoms): from 12 s to 26 s (both of those: 20 k-points, bands at 38 k-points) on 16 vCPUs, summing to 57 s.", "Together these used 2.5 vCPU-hours."]}}